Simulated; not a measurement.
{"formula": "In3GaP4", "space_group": "P-43m", "property": "dielectric response", "method": {"name": "r²SCAN perturbation theory, at 0 K", "program": "dft", "known_error": "In our tests against measurements, in r²SCAN, electronic permittivities of main-group and closed-shell compounds were typically 4% too high (65 crystals), and static ones under 20 were 4% off (85, mostly measured at room temperature)."}, "notes": ["In our tests on crystals that have gaps under 1.5 eV and no Pb or Bi, the electronic permittivity was up to 40% off.", "The indices and the reflectance, at normal incidence, hold well below the gap and above the vibrations, and the polarisability is by Clausius and Mossotti's relation.", "Tensors have x along a and y in the plane of a and b, and a Born tensor is that of the atom at its site's listed position, with a row for each direction of the field.", "The listed frequencies are harmonic, at Γ and transverse, with each degenerate set given once. Stability away from Γ wasn't calculated.", "The static permittivity is for a cell that keeps its shape, so it leaves out any part from a piezoelectric strain.", "The remaining notes are on the crystal's structure and ground state.", "The gap in r²SCAN is typically 20 to 30% too narrow, by our tests."], "caution": "Some of these results are doubtful; see the notes after them.", "structure": {"cell": {"a": 5.792}, "sites": [["In", "3c", 0, 0.5, 0.5], ["Ga", "1a", 0, 0, 0], ["P", "4e", 0.2388, 0.2388, 0.2388]], "relaxed_in": "r²SCAN", "starting_structure": "a calculated one from the Alexandria database"}, "values": {"static_permittivity": 12.5, "electronic_permittivity": 9.72, "ionic_permittivity": 2.82, "refractive_index": 3.12, "principal_refractive_indices": [3.118, 3.118, 3.118], "birefringence": 0.0, "reflectance_below_the_gap": 0.265, "electronic_polarisability_Å3_per_formula_unit": 34.5, "static_permittivity_tensor": [[12.5, 0, 0], [0, 12.5, 0], [0, 0, 12.5]], "electronic_permittivity_tensor": [[9.72, 0, 0], [0, 9.72, 0], [0, 0, 9.72]], "born_charges_e": [{"site": "In", "mean": 2.53, "tensor": [[2.29, 0, 0], [0, 2.64, 0], [0, 0, 2.64]]}, {"site": "Ga", "mean": 2.39}, {"site": "P", "mean": -2.49, "tensor": [[-2.49, -0.1, -0.1], [-0.1, -2.49, -0.1], [-0.1, -0.1, -2.49]]}], "infrared_active_frequencies_cm-1": [83, 197, 308, 322], "permittivity_that_each_adds": [0.02, 0.04, 2.36, 0.4], "other_optical_frequencies_cm-1": [71, 325, 329, 335], "highest_polar_longitudinal_frequency_cm-1": 352}, "ground_state": {"method": "r²SCAN", "program": "dft", "energy_above_hull_meV_per_atom": 19, "magnetic_order": "none"}, "notes_on_the_results": {"notes": ["The k-mesh may be coarse for the vibrations. It wasn't refined further, since a small error in their forces would change the static permittivity by under 4%.", "The least direct gap is only 1.22 eV in r²SCAN, whose gaps are usually too narrow, so the electronic permittivity and the figures that follow from it may be too large. In our tests r²SCAN's ε∞ was 7% above measurement in GaAs, but 29% in Cu₂O, whose band edge has d states.", "Of the 2.82 that the ions add to the mean permittivity, 2.36 comes from the vibration at 308 cm⁻¹ (kinetic energy 79% P and 17% In) and 0.40 from that at 322 cm⁻¹ (82% P and 15% Ga). The polar vibrations' mean frequency, weighted by what each adds and taken over inverse squares, is 310 cm⁻¹. That leaves out those under 308 cm⁻¹, which together add only 0.07.", "The lowest optical vibration's kinetic energy is 86% In and 14% P, and the highest one's 100% P."]}, "run_times": {"this_property": ["r²SCAN DFPT Γ-point phonons, permittivity and Born charges with their ground state (8 atoms, 108 k-points, 500-point k-mesh for the density and further k-points of its own for the field's response): 28 s on 16 vCPUs (AMD EPYC)."]}}